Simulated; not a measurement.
{"material": "amorphous SiO₂/largely crystalline HfO₂ with an oxide layer of 50% In and 50% Sn", "family": "dipole layers between amorphous silica and largely crystalline hafnia", "design": {"dopant": "Sn", "codopant": "In", "share": 50}, "added_cations_1e14_per_cm2": {"In": 3.63, "Sn": 3.63}, "method": "Learned potentials made this structure. NEP89 quenched the two films, and PET-MAD relaxed them, and then, with every mass set to 25 u, melted the middle of the stack at 5000 K, held it at 3200 K for 4.5 ps, cooled it to 1400 K in 9 ps and then to 100 K, and relaxed it. r²SCAN at 500 eV (PAW, Γ point, dipole correction) then relaxed it for up to 12 steps, towards 0.12 eV/Å. Atoms tagged 0 stayed where the potentials put them, and those tagged 2 moved as one body. The undoped stacks' and crystalline oxides' values were calculated beforehand in the DFT code, with the same PAW files. A threshold shift is the vacuum step of a blank, which is the same stack with a layer of HfO₂, less this stack's.", "check_against_measurements": "This method missed its check: for six elements, differences between mean shifts were 0.32 V off, where 0.25 was allowed and predicting no change gives 0.44. That supports a large change's direction, and not its size. The other quantities are unchecked. No measured shift was compared for In. No measured shift was compared for Sn.", "limits": "There is no silicon channel, gate metal or fixed charge, and the layer was put at the interface by hand. The potentials have no explicit long-range electrostatics. PET-MAD's energies favour large dipoles more than r²SCAN's do, so it probably exaggerates differences between layers. The slab's free faces can set its gap. The melt's height is fixed by an assumed volume for each oxide, which the added thickness mostly repeats.", "note": "This is one small glass. Its step scatters from glass to glass by 0.6 to 1.2 V, depending on the layer, so only the mean of many is a prediction. A state's shares are as the DFT code divides it among the atoms, and another division would give other shares.", "zero_of_the_shifts": "The blank only adds HfO₂ to HfO₂, which should shift nothing, yet its vacuum step lies 0.26 ± 0.05 V from that of the stack with no layer, for an unknown cause. So the zero of these shifts is unsure by about that much, and those from the blank were mostly more negative than the measured ones. This layer's mean shift is negative from the blank and positive from the stack with no layer, so the calculation doesn't show which way it moves a threshold.", "threshold_shift_of_all_cells_V": {"mean": -0.106, "standard_error": 0.069, "cells": 125, "mean_from_the_stack_with_no_layer": 0.149}, "r2SCAN": {"vacuum_step_hafnia_less_silica_eV": -2.499, "slab_gap_eV": 2.992, "highest_filled_state_shares": {"Si": 0.03, "O": 0.95, "Hf": 0.0, "In": 0.02, "Sn": 0.0}, "lowest_empty_state_shares": {"Si": 0.02, "O": 0.58, "Hf": 0.07, "In": 0.11, "Sn": 0.21}, "threshold_shift_V": 0.194, "largest_force_left_eV_per_angstrom": 0.12, "dopants": {"In": {"effective_coordination_number": 4.46, "oxygen_bond_angstrom": 2.112, "share_of_its_oxygens_on_Si": 0.38, "share_of_its_oxygens_on_Hf": 0.62}, "Sn": {"effective_coordination_number": 5.17, "oxygen_bond_angstrom": 2.049, "share_of_its_oxygens_on_Si": 0.39, "share_of_its_oxygens_on_Hf": 0.56}}, "Si_O_Si_bridges": 40, "oxygens_on_one_Si": 16, "O_O_bonds": 0}, "structure_from_the_learned_potentials": {"cell_angstrom": [10.5, 10.5, 29.0], "elements": "Si O Si Si Si O O Si O O Si O O O O O Si O Si O O O O Si O Si Si O O O O Si O O O Si Si Si O O O Si Si Si Si O Si O O O O O O Si O O Si O O O O O O O O O Si O O Si O O Hf Hf O O O O Hf O Hf O O O O O O O Hf O O O O Hf Hf O O O Hf Hf O O Hf Hf O O O Hf O O O O O O O Hf Hf O Hf O O O O O O O O Hf O Hf O Hf Hf O O Hf O Hf O Hf O Hf Hf O O O O O In O Sn In In O O O Sn O O In Sn O Sn O O O", "tags": "0001010000011000011101010110001101000011101101101010110000110100111010112122212111221112112122221221222122112211222122111122111212112112212211111111111111111111111111", "positions_angstrom": [[4.517, 4.554, 6.112], [3.075, 4.313, 6.806], [4.161, 9.939, 6.129], [5.113, 9.523, 10.775], [8.043, 7.101, 6.195], [4.387, 0.324, 10.092], [4.951, 3.144, 5.456], [3.866, 0.668, 8.61], [1.1, 3.578, 8.472], [8.564, 9.489, 8.561], [5.426, 1.963, 6.473], [9.153, 8.5, 10.934], [2.894, 6.941, 15.747], [9.339, 2.092, 8.2], [1.422, 2.11, 6.365], [8.844, 5.83, 5.598], [1.598, 0.598, 6.946], [5.183, 9.87, 12.37], [1.396, 0.84, 12.983], [6.587, 9.268, 10.163], [9.036, 8.365, 6.257], [4.228, 3.453, 12.9], [6.899, 2.22, 7.038], [9.089, 3.1, 14.029], [2.257, 0.732, 8.424], [4.99, 6.638, 10.895], [8.183, 9.548, 10.183], [7.51, 6.721, 7.692], [4.508, 1.939, 7.827], [8.569, 0.456, 6.304], [8.757, 5.345, 16.746], [7.311, 9.104, 15.009], [5.689, 4.797, 7.219], [6.498, 1.74, 12.831], [2.621, 10.382, 5.91], [6.006, 6.187, 7.991], [9.541, 4.578, 6.314], [8.461, 1.982, 6.819], [3.822, 5.708, 11.54], [5.572, 6.002, 9.514], [8.238, 0.403, 11.194], [9.264, 9.726, 7.093], [3.149, 4.577, 12.483], [2.33, 5.401, 15.396], [1.624, 3.633, 6.919], [0.632, 1.671, 11.831], [7.764, 0.785, 12.712], [5.227, 0.574, 5.658], [4.331, 8.111, 10.589], [0.638, 4.596, 6.055], [1.886, 3.981, 11.626], [5.017, 7.252, 7.27], [8.687, 8.512, 15.564], [4.057, 10.403, 13.404], [9.304, 4.631, 7.948], [4.519, 5.859, 5.121], [5.155, 7.275, 5.644], [0.322, 10.137, 7.138], [3.609, 1.983, 17.891], [4.621, 0.976, 14.54], [6.736, 7.377, 5.26], [5.57, 5.159, 14.789], [4.384, 8.617, 5.223], [4.37, 9.854, 7.769], [8.958, 1.546, 13.554], [9.957, 3.563, 10.437], [0.438, 3.285, 11.715], [8.979, 3.137, 5.797], [2.465, 5.22, 13.812], [10.008, 3.449, 8.832], [0.664, 9.96, 13.478], [6.256, 6.777, 11.848], [3.677, 2.962, 22.359], [3.387, 9.355, 18.802], [8.92, 1.551, 21.873], [3.679, 1.589, 23.833], [1.93, 4.08, 22.056], [8.782, 3.146, 18.259], [0.178, 2.965, 22.354], [7.182, 2.294, 20.322], [5.241, 1.77, 19.788], [6.746, 10.064, 16.226], [5.425, 1.551, 21.873], [3.675, 6.849, 23.804], [5.988, 2.596, 16.112], [10.267, 5.552, 19.217], [7.102, 8.178, 20.156], [1.932, 9.336, 22.045], [5.436, 6.718, 19.59], [3.361, 9.188, 14.201], [7.177, 4.41, 23.877], [1.8, 4.522, 18.574], [3.674, 4.407, 23.879], [0.18, 8.22, 22.325], [5.425, 5.558, 23.442], [8.926, 4.077, 22.062], [3.241, 4.373, 16.226], [3.683, 9.646, 23.863], [8.93, 0.295, 23.45], [8.949, 1.75, 19.677], [5.425, 4.077, 22.067], [0.179, 4.41, 23.872], [7.18, 8.216, 22.329], [8.749, 6.757, 19.772], [0.176, 6.849, 23.797], [5.423, 6.804, 21.851], [3.566, 2.96, 20.233], [1.738, 8.709, 15.208], [5.434, 9.334, 22.048], [1.93, 6.809, 21.846], [5.622, 3.364, 18.676], [7.189, 5.587, 19.485], [7.174, 1.592, 23.834], [0.182, 9.647, 23.863], [0.179, 1.591, 23.824], [10.434, 4.229, 17.618], [3.681, 8.217, 22.326], [7.174, 6.85, 23.805], [3.814, 4.132, 18.13], [0.468, 7.748, 16.712], [2.037, 7.828, 18.556], [3.645, 9.852, 16.871], [8.921, 6.806, 21.847], [7.184, 9.646, 23.868], [0.848, 2.318, 17.676], [0.062, 7.968, 20.149], [1.46, 10.343, 18.981], [1.929, 5.558, 23.435], [3.709, 5.629, 19.654], [7.175, 2.963, 22.36], [0.24, 2.507, 20.224], [1.749, 6.275, 19.732], [8.927, 5.557, 23.438], [8.835, 6.669, 13.68], [5.484, 8.124, 18.018], [5.432, 0.295, 23.452], [1.933, 1.553, 21.871], [9.683, 6.73, 15.538], [8.93, 9.334, 22.046], [1.933, 0.295, 23.449], [8.917, 10.465, 18.721], [2.053, 1.717, 19.508], [0.126, 8.964, 18.254], [5.899, 0.381, 18.46], [6.241, 7.899, 14.77], [5.313, 5.601, 17.632], [9.684, 2.933, 15.577], [8.717, 7.971, 18.145], [9.725, 8.454, 12.852], [7.723, 9.822, 13.568], [7.18, 9.317, 18.259], [6.922, 6.039, 13.543], [7.087, 4.271, 17.56], [0.769, 5.216, 15.916], [0.624, 7.499, 14.154], [0.611, 10.114, 16.364], [5.699, 3.069, 14.16], [10.149, 3.825, 13.043], [3.995, 8.116, 20.256], [4.974, 6.869, 16.03], [4.936, 0.874, 16.563], [1.581, 1.763, 14.335], [0.536, 1.498, 15.932], [2.9, 0.573, 12.481], [3.657, 0.408, 20.02], [7.682, 3.902, 14.012]]}, "structure_after_r2SCAN": {"cell_angstrom": [10.5, 10.5, 29.0], "elements": "Si O Si Si Si O O Si O O Si O O O O O Si O Si O O O O Si O Si Si O O O O Si O O O Si Si Si O O O Si Si Si Si O Si O O O O O O Si O O Si O O O O O O O O O Si O O Si O O Hf Hf O O O O Hf O Hf O O O O O O O Hf O O O O Hf Hf O O O Hf Hf O O Hf Hf O O O Hf O O O O O O O Hf Hf O Hf O O O O O O O O Hf O Hf O Hf Hf O O Hf O Hf O Hf O Hf Hf O O O O O In O Sn In In O O O Sn O O In Sn O Sn O O O", "tags": "0001010000011000011101010110001101000011101101101010110000110100111010112122212111221112112122221221222122112211222122111122111212112112212211111111111111111111111111", "positions_angstrom": [[4.517, 4.554, 6.112], [3.075, 4.313, 6.806], [4.161, 9.939, 6.129], [5.101, 9.519, 10.706], [8.043, 7.101, 6.195], [4.392, 0.35, 10.086], [4.951, 3.144, 5.456], [3.866, 0.668, 8.61], [1.1, 3.578, 8.472], [8.564, 9.489, 8.561], [5.426, 1.963, 6.473], [9.082, 8.471, 10.891], [2.861, 6.926, 15.58], [9.339, 2.092, 8.2], [1.422, 2.11, 6.365], [8.844, 5.83, 5.598], [1.598, 0.598, 6.946], [5.203, 9.849, 12.298], [1.416, 0.825, 12.868], [6.561, 9.254, 10.092], [9.036, 8.365, 6.257], [4.231, 3.477, 12.745], [6.899, 2.22, 7.038], [9.083, 3.108, 13.907], [2.257, 0.732, 8.424], [4.929, 6.673, 10.828], [8.15, 9.546, 10.135], [7.51, 6.721, 7.692], [4.508, 1.939, 7.827], [8.569, 0.456, 6.304], [8.725, 5.394, 16.571], [7.34, 9.139, 14.836], [5.689, 4.797, 7.219], [6.486, 1.796, 12.664], [2.621, 10.382, 5.91], [6.006, 6.187, 7.991], [9.541, 4.578, 6.314], [8.461, 1.982, 6.819], [3.743, 5.726, 11.39], [5.608, 6.006, 9.518], [8.225, 0.43, 11.072], [9.264, 9.726, 7.093], [3.126, 4.572, 12.325], [2.297, 5.394, 15.215], [1.624, 3.633, 6.919], [0.624, 1.64, 11.73], [7.739, 0.822, 12.573], [5.227, 0.574, 5.658], [4.274, 8.139, 10.493], [0.638, 4.596, 6.055], [1.892, 3.921, 11.484], [5.017, 7.252, 7.27], [8.782, 8.6, 15.281], [4.067, 10.395, 13.295], [9.304, 4.631, 7.948], [4.519, 5.859, 5.121], [5.155, 7.275, 5.644], [0.322, 10.137, 7.138], [3.62, 2.041, 17.698], [4.616, 1.006, 14.39], [6.736, 7.377, 5.26], [5.567, 5.16, 14.648], [4.384, 8.617, 5.223], [4.37, 9.854, 7.769], [8.936, 1.564, 13.427], [9.912, 3.56, 10.427], [0.443, 3.257, 11.641], [8.979, 3.137, 5.797], [2.422, 5.213, 13.638], [10.008, 3.449, 8.832], [0.693, 9.949, 13.382], [6.122, 6.884, 11.858], [3.632, 3.051, 22.136], [3.35, 9.434, 18.61], [8.875, 1.64, 21.65], [3.634, 1.678, 23.61], [1.884, 4.168, 21.833], [8.737, 3.209, 18.072], [0.133, 3.054, 22.131], [7.146, 2.358, 20.105], [5.209, 1.846, 19.57], [6.76, 10.078, 16.06], [5.38, 1.64, 21.65], [3.63, 6.938, 23.581], [6.018, 2.604, 15.936], [10.234, 5.627, 19.025], [7.078, 8.279, 19.939], [1.887, 9.425, 21.822], [5.392, 6.793, 19.376], [3.411, 9.171, 14.109], [7.132, 4.499, 23.654], [1.773, 4.619, 18.357], [3.629, 4.496, 23.656], [0.135, 8.308, 22.102], [5.38, 5.646, 23.22], [8.881, 4.166, 21.839], [3.206, 4.351, 16.027], [3.638, 9.734, 23.64], [8.885, 0.384, 23.228], [8.904, 1.811, 19.465], [5.38, 4.166, 21.844], [0.134, 4.499, 23.648], [7.135, 8.305, 22.106], [8.716, 6.83, 19.547], [0.131, 6.938, 23.574], [5.378, 6.893, 21.628], [3.519, 3.037, 20.01], [1.734, 8.73, 15.051], [5.389, 9.423, 21.825], [1.884, 6.898, 21.624], [5.593, 3.465, 18.503], [7.145, 5.683, 19.278], [7.129, 1.68, 23.611], [0.136, 9.736, 23.64], [0.134, 1.68, 23.601], [10.411, 4.27, 17.452], [3.636, 8.306, 22.103], [7.129, 6.939, 23.582], [3.774, 4.199, 17.942], [0.458, 7.777, 16.534], [2.003, 7.912, 18.354], [3.611, 9.921, 16.684], [8.876, 6.895, 21.624], [7.139, 9.735, 23.645], [0.847, 2.378, 17.509], [0.009, 8.051, 19.937], [1.416, 10.414, 18.796], [1.884, 5.646, 23.212], [3.668, 5.71, 19.46], [7.13, 3.052, 22.137], [0.184, 2.599, 20.009], [1.717, 6.36, 19.518], [8.882, 5.646, 23.214], [8.876, 6.611, 13.515], [5.448, 8.202, 17.827], [5.387, 0.384, 23.229], [1.888, 1.642, 21.648], [9.679, 6.748, 15.369], [8.884, 9.423, 21.822], [1.888, 0.384, 23.226], [8.881, 10.528, 18.506], [2.005, 1.772, 19.332], [0.094, 9.032, 18.038], [5.886, 0.451, 18.264], [6.329, 7.875, 14.66], [5.252, 5.673, 17.437], [9.654, 2.929, 15.459], [8.681, 8.029, 17.894], [9.766, 8.427, 12.738], [7.656, 9.881, 13.41], [7.148, 9.376, 18.058], [6.957, 6.025, 13.411], [7.04, 4.322, 17.331], [0.738, 5.228, 15.746], [0.668, 7.476, 13.996], [0.619, 10.16, 16.208], [5.691, 3.097, 13.999], [10.204, 3.808, 12.985], [3.954, 8.193, 20.047], [4.936, 6.911, 15.814], [4.924, 0.922, 16.394], [1.62, 1.764, 14.208], [0.543, 1.536, 15.779], [2.912, 0.544, 12.365], [3.624, 0.482, 19.826], [7.687, 3.917, 13.855]]}, "run_times": ["melt and quench of 2 cells with the learned potential PET-MAD, 64 runs (166 atoms): 2,500 to 6,075 s each on 4 vCPUs (AMD EPYC, Intel Xeon).", "r²SCAN relaxation, 127 runs (166 atoms): 131 to 1,155 s each on 16 vCPUs (AMD EPYC, Intel Xeon).", "HSE06 single point, 4 runs (166 atoms): 437 to 1,219 s each on 16 vCPUs (AMD EPYC, Intel Xeon)."]}